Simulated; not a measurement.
{"formula": "SrNb2F11", "space_group": "Ibam", "property": "band gap", "method": {"name": "HSE06, without phonons or spin–orbit coupling", "program": "dft", "known_error": "In our tests HSE06 and r²SCAN disagreed on which magnets are half-metals, as on Co₂MnSi and Co₂FeSi, and we have no test of one spin's gap against measurement."}, "notes": ["HSE06 exaggerates a metal's splitting of the spins, and can make a half-metal of one that really has no such gap, or no moments.", "The calculation keeps the crystal's symmetry, so it could miss a gap that needs orbitals or charges to order, or atoms to pair.", "Spin–orbit coupling, which is left out, can open a gap in a partly filled 4d or 5d shell.", "An atomic sphere holds only a third to three quarters of a 4d or 5d ion's spin.", "The remaining notes are on the crystal's structure and ground state.", "Without a U, r²SCAN can turn an insulating oxide or halide with moments into a metal.", "r²SCAN can give a metal moments that are too large, or that the real one lacks, and can choose the wrong order."], "caution": "The crystal's structure or ground state is in some doubt; see the notes after the results.", "values": {"band_gap_eV": 0.0, "gap_of_one_spin_eV": 7.11, "sizes_of_the_largest_moments_within_atomic_spheres_μB": {"Nb": 0.24}}, "structure": {"cell": {"a": 7.682, "b": 10.006, "c": 11.189}, "sites": [["Sr", "4a", 0, 0, 0.25], ["Nb", "8j", 0.1315, 0.3202, 0], ["F", "4d", 0.5, 0, 0], ["F", "8j", 0.135, 0.7166, 0], ["F", "16k", 0.0971, 0.1926, 0.1284], ["F", "16k", 0.2445, 0.0764, 0.3801]], "relaxed_in": "r²SCAN", "starting_structure": "a calculated one from the Alexandria database"}, "ground_state": {"method": "r²SCAN", "program": "dft", "energy_above_hull_meV_per_atom": 29, "band_gap_eV": 0.0, "magnetic_order": "ferromagnetic", "kind_of_order_is_decided_in_this_method": false}, "notes_on_the_results": {"notes": ["The bands touch, cross or nearly do, so any gap is under 0.05 eV.", "The band edges aren't followed once the gap has closed, so how far the bands overlap or have crossed is unknown.", "It is a half-metal in HSE06: the minority spin has a gap of 7.11 eV, with the Fermi level about 5.9 eV above the gap's lower edge.", "In r²SCAN it is a half-metal too.", "The remaining notes are on the crystal's structure and ground state.", "The magnetic order is undecided, since the lowest states are too close to rank with confidence."]}, "run_times": {"this_property": ["HSE06 single point with band energies, 2 runs (28 atoms, 45 k-points, bands at 8 k-points, spin-polarised): 8.3 to 8.4 min each on 32 vCPUs (AMD EPYC).", "PBEsol+U single point, 2 runs (28 atoms, 2×2×2 k-mesh, spin-polarised): 16 s each on 4 vCPUs (AMD EPYC).", "PBEsol+U search for the lowest filling of the orbitals (28 atoms, 2×2×2 k-mesh, spin-polarised, light settings): 3.1 min on 4 vCPUs (AMD EPYC).", "Together these used 9.2 vCPU-hours."]}}